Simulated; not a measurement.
{"formula": "MgCoSi3", "space_group": "Cmmm", "property": "electric field gradients and quadrupole couplings", "method": {"name": "r²SCAN", "program": "dft", "known_error": "In our tests on 74 crystals, 83 quadrupole couplings of various elements lay typically 10% from the measured ones, and within 25% four times in five, though small ones can be far off."}, "notes": ["The gradients are for atoms at rest. Vzz is the tensor's principal value of largest size. A coupling is the size of eQVzz/h, for the isotope's tabulated quadrupole moment Q (Stone, IAEA, INDC(NDS)-0833, 2021). A site's number counts its element's sites in the structure's order.", "The remaining notes are on the crystal's structure and ground state.", "r²SCAN puts the magnetic metals Cr, Fe and Co too low in energy beside many of their compounds, so one that has been made can seem unstable, most of all where that element is among its competing phases."], "caution": "Some of these results are doubtful; see the notes after them.", "structure": {"cell": {"a": 3.737, "b": 21.125, "c": 3.834}, "sites": [["Mg", "4i", 0, 0.1626, 0], ["Co", "4j", 0, 0.3882, 0.5], ["Si", "4i", 0, 0.4443, 0], ["Si", "4j", 0, 0.0556, 0.5], ["Si", "4j", 0, 0.2834, 0.5]], "relaxed_in": "r²SCAN", "starting_structure": "a calculated one from the Alexandria database"}, "values": {"sites": {"Mg": {"Vzz_1e21_V_per_m2": 1.01, "asymmetry": 0.07, "isotope": "25Mg", "quadrupole_coupling_size_MHz": 4.84, "highest_NQR_line_MHz": 1.45}, "Co": {"Vzz_1e21_V_per_m2": -2.88, "asymmetry": 0.27, "Vzz_axis": "along b (towards a neighbouring Si)", "isotope": "59Co", "quadrupole_coupling_size_MHz": 29.2, "highest_NQR_line_MHz": 6.22}, "Si1": {"Vzz_1e21_V_per_m2": 5.42, "asymmetry": 0.24}, "Si2": {"Vzz_1e21_V_per_m2": 5.77, "asymmetry": 0.23}, "Si3": {"Vzz_1e21_V_per_m2": -4.35, "asymmetry": 0.75}}}, "ground_state": {"method": "r²SCAN", "program": "dft", "energy_above_hull_meV_per_atom": 138, "magnetic_order": "none"}, "notes_on_the_results": {"notes": ["By Löwdin's projections, Co's d orbitals hold 8.16 electrons, and dxy + dx²−y² − (dxz + dyz)/2 − dz² is +0.05, with z along the axis of Vzz. These counts move charge from anions to cations, so they compare only between sites with like neighbours, and to about 0.03 electron. A positive imbalance makes Vzz more positive, but uneven p orbitals, which aren't counted, often outweigh it.", "At Mg, Si1, Si2 and Si3, a coarser mesh of k-points may change the gradient by up to a quarter, or by 0.04 × 10²¹ V/m² where it is small."]}, "run_times": {"this_property": ["r²SCAN single point with electric field gradients, 2 runs (10 atoms): 10 s (1,512 k-points) and 20 s (2,700 k-points) on 16 vCPUs (AMD EPYC).", "r²SCAN single point (10 atoms, 640 k-points): 25 s on 4 vCPUs (AMD EPYC).", "Together these used 9.7 vCPU-minutes."]}}